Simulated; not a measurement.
{"material": "Zr₂Rh on ZnO(000-1)", "family": "contacts to zinc oxide and gallium oxide", "design": {"semiconductor": "ZnO", "face": "(000-1)", "contact": "Zr2Rh"}, "name": "Zr₂Rh on ZnO(000-1)", "semiconductor": "ZnO", "semiconductor_face": "(000-1)", "contact": "Zr2Rh", "contact_structure": "relaxed from COD 1524522", "contact_space_group": "I4/mcm", "spin": "none, so any magnetic order is left out", "terminating_element": null, "segregated_element": null, "method": "Periodic cells of alternating semiconductor and contact, each with two interfaces and its own orientation of the contact, which takes the strain. The learned potential PET-MAD chose each cell's endings and arrangement. Our DFT code then relaxed all but the semiconductor's middle in r²SCAN (PAW, 480 eV). A barrier joins r²SCAN's Fermi level to the bulk's HSE06 band edges through the electrostatic potential in that middle, with spin–orbit coupling in the valence edge. It is the named face's, and the interface energy is the mean of that face's and the opposite one's. The interface energy is against the bulk semiconductor and the strained contact, whose strain energy is the learned potential's, at the chemical potentials given, which are in the middle of any range that is left free, and against the pure element for any added atoms. That with no reservoir has each cell at the potentials that favour it least, of those that the two crystals allow. A relaxation has settled once its forces are under 0.12 eV/Å and the next step promises under 0.03 eV, or once they are under 0.35 eV/Å and two steps have gained under 0.03 eV.", "check_against_measurements": {"summary": "This method failed its comparison with measurements on such contacts. Against published electron barriers of 28 contacts on ZnO and β-Ga₂O₃, it was 0.57 eV off (root mean square), and 0.28 eV too low on average. The difference between two contacts was 0.75 eV off, which is worse than the 0.25 eV of predicting none, as it makes barriers vary with the metal far more than measured ones do. Compounds and interface energies are unchecked. That comparison came before the search was made to favour stoichiometric faces, and a rerun of most of its cases was still worse than predicting none. The calculated gaps of ZnO and β-Ga₂O₃ are only 2.50 and 4.19 eV, against a measured 3.35 (as quoted in Allen's thesis, University of Canterbury, 2008) and 4.88 (as quoted by Mock et al., Physical Review B 96, 245205, 2017), so hole barriers are probably too low. So these values are this method's, and aren't known to be a real contact's.", "properties": {}}, "notes": ["on this polar face the barrier is rough, as the potential's slope in the semiconductor's middle is followed in a straight line to the face", "every interface is clean and at 0 K; the search lets the outer 3 to 4 Å of each crystal mix, which for a reactive metal can take up most or all of the contact, as that may be only 11 Å thick", "the search is short and can miss the lowest arrangement, and the barriers have no image lowering or band bending", "the k-mesh is shifted to leave out the zone's centre, so states at a band's very edge aren't sampled; a negative barrier means that the Fermi level lies in the band, and its size is rough", "VASP supplied the band edges' small steps from the k-mesh to the true extrema, and the spin–orbit shift", "in choosing the cells, any more or less O than a stoichiometric face has was priced at whichever end of the semiconductor's range of chemical potentials favours it least", "the search could add or remove outer atoms, so the element that meets the contact needn't be the one that usually ends this face"], "caution": "Some of these results are doubtful; see the notes after them.", "electron_barrier_eV": -0.41, "hole_barrier_eV": 2.91, "hse06_band_gap_eV": 2.5, "interface_energy_J_per_m2": -5.88, "interface_energy_with_no_reservoir_J_per_m2": -3.3, "values_are": "means over the cells", "cells_without_a_result": 0, "barrier_standard_error_eV": 0.27, "barrier_standard_error_is": "from the 0.27 eV by which such a contact's cells usually scatter", "chemical_potentials_against_the_elements_eV": {"Zn": -1.64, "O": -1.64, "Zr": -0.44, "Rh": -0.89}, "cells": [{"contact_face": "(110)", "contact_strains_percent": [5.9, -0.9], "area_angstrom2": 27.3, "formula": "O28Rh4Zn24Zr13", "electron_barrier_eV": -0.41, "hole_barrier_eV": 2.91, "interface_energy_J_per_m2": -5.88, "rough_electron_barrier_at_the_opposite_face_eV": 0.3, "depth_of_the_deepest_atom_whose_bonding_differs_from_the_bulks_angstrom": 5.4, "k_mesh": [6, 6, 1], "largest_force_eV_per_angstrom": 0.163, "relaxation_settled": true, "thickest_mixed_layer_angstrom": 3.4, "contact_atoms": 17, "contact_atoms_over_3.6_angstrom_from_the_semiconductors": 3, "structure_from_the_learned_potential": {"lattice_angstrom": [[4.858, 2.805, 0.0], [-4.858, 2.805, 0.0], [3.832, 0.799, 35.474]], "species": ["Zr", "O", "Zr", "O", "O", "Zr", "Zr", "O", "O", "O", "Zr", "Zn", "Zn", "Zn", "Zn", "Zn", "Zn", "O", "O", "O", "Zn", "Zn", "Zn", "O", "O", "O", "Zn", "Zn", "Zn", "O", "O", "O", "Zn", "Zn", "Zn", "O", "O", "O", "Zn", "Zn", "Zn", "O", "O", "O", "Zn", "Zn", "Zn", "O", "O", "O", "Zn", "Zn", "Zn", "Zr", "O", "O", "O", "O", "Zr", "Zr", "Zr", "Rh", "Rh", "Zr", "Zr", "Zr", "Zr", "Rh", "Rh"], "cartesian_positions_angstrom": [[2.063, 1.15, -13.644], [3.421, 1.975, -12.136], [0.504, 3.964, -11.999], [0.797, 1.871, -12.038], [-2.69, 2.478, -12.039], [-1.12, 1.168, -11.635], [2.128, 1.17, -10.416], [-0.789, 3.014, -10.334], [-2.868, 0.533, -10.361], [0.299, -0.052, -10.364], [0.554, 4.0, -8.832], [-1.85, 2.506, -7.931], [0.661, 1.259, -7.785], [3.069, 2.586, -7.778], [-1.607, 2.809, -5.373], [-0.015, -0.046, -5.712], [1.581, 2.849, -5.713], [1.596, 0.951, -4.954], [-1.622, 0.912, -4.919], [0.019, 3.76, -4.9], [1.619, 0.935, -2.929], [-1.619, 0.935, -2.929], [0.0, 3.74, -2.929], [-1.619, 2.805, -2.296], [0.0, 0.0, -2.296], [1.619, 2.805, -2.296], [-1.619, 2.805, -0.316], [0.0, 0.0, -0.316], [1.619, 2.805, -0.316], [1.619, 0.935, 0.316], [-1.619, 0.935, 0.316], [0.0, 3.74, 0.316], [1.619, 0.935, 2.296], [-1.619, 0.935, 2.296], [0.0, 3.74, 2.296], [-1.619, 2.805, 2.929], [0.0, 0.0, 2.929], [1.619, 2.805, 2.929], [-1.624, 2.802, 4.886], [-0.001, -0.006, 4.889], [1.618, 2.8, 4.9], [1.618, 0.927, 5.549], [-1.615, 0.935, 5.545], [-0.008, 3.737, 5.546], [-1.59, 0.957, 7.494], [-0.028, 3.72, 7.495], [-3.248, 3.709, 7.501], [1.627, 2.791, 8.072], [-0.012, 5.595, 8.182], [-1.627, 2.808, 8.214], [1.819, 3.034, 9.984], [0.086, 5.295, 10.125], [-1.911, 2.898, 10.197], [1.507, 4.394, 12.388], [1.139, 2.434, 12.903], [-1.473, 0.913, 12.917], [-0.099, 4.421, 13.828], [-2.588, 2.982, 13.838], [-0.539, 2.319, 14.084], [2.77, 2.192, 14.191], [-3.776, 2.295, 15.608], [-1.334, 0.852, 16.483], [1.086, 2.245, 16.473], [-1.283, 3.571, 17.281], [0.336, 0.707, 18.743], [1.925, 3.547, 18.709], [-1.392, 3.393, 20.254], [0.988, 2.007, 20.882], [-1.426, 0.535, 20.853]]}, "structure_relaxed_in_r2scan": {"lattice_angstrom": [[4.858, 2.805, 0.0], [-4.858, 2.805, 0.0], [3.711, 0.913, 35.399]], "species": ["Zr", "O", "Zr", "O", "O", "Zr", "Zr", "O", "O", "O", "Zr", "Zn", "Zn", "Zn", "Zn", "Zn", "Zn", "O", "O", "O", "Zn", "Zn", "Zn", "O", "O", "O", "Zn", "Zn", "Zn", "O", "O", "O", "Zn", "Zn", "Zn", "O", "O", "O", "Zn", "Zn", "Zn", "O", "O", "O", "Zn", "Zn", "Zn", "O", "O", "O", "Zn", "Zn", "Zn", "Zr", "O", "O", "O", "O", "Zr", "Zr", "Zr", "Rh", "Rh", "Zr", "Zr", "Zr", "Zr", "Rh", "Rh"], "cartesian_positions_angstrom": [[1.975, 1.095, -13.68], [3.366, 1.971, -12.188], [0.434, 3.945, -11.997], [0.718, 1.852, -12.067], [-2.76, 2.468, -12.05], [-1.2, 1.156, -11.664], [2.05, 1.158, -10.428], [-0.872, 3.022, -10.37], [-2.928, 0.5, -10.396], [0.232, -0.063, -10.368], [0.523, 4.048, -8.79], [-1.886, 2.572, -8.001], [0.565, 1.277, -7.778], [3.013, 2.594, -7.756], [-1.591, 2.803, -5.416], [0.018, -0.048, -5.699], [1.6, 2.838, -5.674], [1.619, 0.942, -4.924], [-1.599, 0.914, -4.91], [0.03, 3.752, -4.893], [1.619, 0.935, -2.929], [-1.619, 0.935, -2.929], [0.0, 3.74, -2.929], [-1.619, 2.805, -2.296], [0.0, 0.0, -2.296], [1.619, 2.805, -2.296], [-1.619, 2.805, -0.316], [0.0, 0.0, -0.316], [1.619, 2.805, -0.316], [1.619, 0.935, 0.316], [-1.619, 0.935, 0.316], [0.0, 3.74, 0.316], [1.619, 0.935, 2.296], [-1.619, 0.935, 2.296], [0.0, 3.74, 2.296], [-1.619, 2.805, 2.929], [0.0, 0.0, 2.929], [1.619, 2.805, 2.929], [-1.63, 2.794, 4.895], [-0.008, -0.017, 4.895], [1.614, 2.791, 4.907], [1.608, 0.916, 5.539], [-1.62, 0.926, 5.539], [-0.012, 3.724, 5.539], [-1.599, 0.933, 7.503], [-0.031, 3.697, 7.505], [-3.273, 3.697, 7.507], [1.618, 2.773, 8.076], [-0.023, 5.564, 8.173], [-1.647, 2.792, 8.18], [1.964, 3.041, 9.985], [0.026, 5.147, 10.126], [-1.996, 2.95, 10.153], [1.606, 4.406, 12.411], [1.223, 2.444, 12.972], [-1.374, 0.933, 12.985], [0.016, 4.445, 13.866], [-2.495, 2.983, 13.891], [-0.446, 2.325, 14.181], [2.874, 2.178, 14.226], [-3.708, 2.282, 15.689], [-1.264, 0.871, 16.486], [1.192, 2.22, 16.491], [-1.248, 3.67, 17.292], [0.292, 0.78, 18.718], [1.876, 3.659, 18.702], [-1.553, 3.411, 20.289], [0.863, 2.078, 20.855], [-1.549, 0.609, 20.816]]}}], "notes_on_the_results": {"notes": ["in cell 1 one or more of the contact's atoms have at least four O neighbours, as in their oxide, which the mixed layer's thickness can miss; the barrier is that of this reacted interface", "in cell 1 the two interfaces together hold much more O than the semiconductor's formula gives, as the search could add and remove atoms; a real contact with less O to draw on could have another barrier", "at electron barriers under 0.37 eV the Fermi level is inside r²SCAN's own conduction band, whose electrons may hold the barrier up", "in its cell the two crystals have mixed, so the interface isn't abrupt: the barrier there is that of the mixed layer found, and not of the contact's own crystal and face, and the interface energy includes the heat of that reaction, as far as this thin cell and short search let it go", "the search could add or remove atoms at the chemical potentials given, as if from a reservoir, and the interface energy includes what that gained; had the two crystals been their only source, with pure elements left over, the same cells would give −3.30 J/m², or less if those elements reacted in turn"]}, "run_times": ["structure search with the learned potential PET-MAD, 2 runs (69 to 99 atoms): 741 to 985 s each on 16 vCPUs (AMD EPYC).", "r²SCAN relaxation in our DFT code (69 atoms): 154 s on 16 vCPUs (AMD EPYC).", "r²SCAN single point in our DFT code (69 atoms): 143 s on 16 vCPUs (AMD EPYC)."]}